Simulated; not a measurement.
{"formula": "La2ZnSnS5", "space_group": "Cmc2_1", "property": "Seebeck coefficient against doping and temperature", "of": {"carriers": "electrons"}, "method": {"name": "Boltzmann equation at a constant relaxation time, on HSE06's bands with spin–orbit coupling, as our own script fitted them to its levels and r²SCAN's", "program": "The DFT code and BoltzTraP2 26.3.1", "known_error": "In our tests on 16 doped crystals with gaps under 1 eV in r²SCAN, it missed 66 measured coefficients by 20 μV/K in the median, and nine in ten by under 70. Our checks add no k-points between the lines that a note describes, so a value can occasionally be off by several times what they show, above all where many bands cross near an edge, as in a supercell."}, "notes": ["Each mass is that of one parabolic band with as many electrons and the same conductivity or Seebeck coefficient. Those are of the electrons alone, and count the undoped crystal's own among them.", "The values without an axis are for grains of all orientations side by side.", "While one sign of carrier conducts, the coefficient depends on how the relaxation time changes with energy, and not on its length. The second set of values has scattering in proportion to the density of states, which in doped crystals missed measurements by more, nearly always falling short, and sometimes had the wrong sign.", "The highest power factor is sought among the dopings of 10¹⁷ to 10²¹ per cm³ that give the coefficient the carriers' own sign, and leave the Fermi level within 0.5 eV of the gap.", "Doping only moves the Fermi level in the static crystal's bands, which is crude at 10²¹ per cm³. Phonon drag and polarons are left out, and whether the crystal can be so doped or so heated isn't calculated."], "caution": "Some of these results are doubtful; see the notes after them.", "values": {"net_doping_per_cm3": [1e+18, 1e+19, 1e+20, 1e+21], "seebeck_coefficient_microvolt_per_K": {"300 K": [-490, -294, -118, -21], "600 K": [-574, -377, -186, -42], "900 K": [-589, -422, -228, -62]}, "seebeck_coefficient_with_scattering_by_density_of_states_microvolt_per_K": {"300 K": [-452, -258, -90, -16], "600 K": [-534, -337, -151, -29], "900 K": [-569, -385, -193, -41]}, "seebeck_coefficient_by_axis_microvolt_per_K": {"a": {"300 K": [-488, -292, -117, -22], "600 K": [-575, -377, -188, -48], "900 K": [-606, -426, -232, -73]}, "b": {"300 K": [-484, -287, -108, -1], "600 K": [-551, -353, -158, -5], "900 K": [-528, -385, -187, -16]}, "c": {"300 K": [null, null, -128, null], "600 K": [-588, -390, -199, null], "900 K": [-593, -434, -238, null]}}, "conductivity_over_relaxation_time_1e18_per_ohm_m_s": {"300 K": [0.032, 0.32, 3.3, 28], "600 K": [0.032, 0.32, 3.2, 27], "900 K": [0.033, 0.32, 3.1, 27]}, "conductivity_over_relaxation_time_by_axis_1e18_per_ohm_m_s": {"a": {"300 K": [0.051, 0.51, 5.1, 46], "600 K": [0.051, 0.51, 5.1, 46], "900 K": [0.052, 0.5, 5.0, 46]}, "b": {"300 K": [0.02, 0.2, 1.9, 6.1], "600 K": [0.018, 0.18, 1.7, 6.1], "900 K": [0.016, 0.15, 1.4, 5.9]}, "c": {"300 K": [null, null, 2.8, null], "600 K": [0.028, 0.29, 3.0, null], "900 K": [0.031, 0.3, 3.0, null]}}, "undoped_seebeck_coefficient_microvolt_per_K": {"600 K": null, "900 K": -110}, "undoped_seebeck_coefficient_with_scattering_by_density_of_states_microvolt_per_K": {"600 K": -427, "900 K": -399}, "undoped_seebeck_coefficient_by_axis_microvolt_per_K": {"a": {"600 K": -362, "900 K": -344}, "b": {"600 K": 206, "900 K": 180}, "c": {"600 K": null, "900 K": null}}, "undoped_conductivity_over_relaxation_time_1e18_per_ohm_m_s": {"600 K": 0.00014, "900 K": 0.0088}, "undoped_conductivity_over_relaxation_time_by_axis_1e18_per_ohm_m_s": {"a": {"600 K": 0.00018, "900 K": 0.011}, "b": {"600 K": 0.0001, "900 K": 0.0059}, "c": {"600 K": 0.00015, "900 K": 0.0093}}, "undoped_carriers_of_each_sign_per_cm3": {"600 K": 2400000000000000.0, "900 K": 1.7e+17}, "fermi_level_above_the_conduction_band_bottom_eV": {"300 K": [-0.08, -0.02, 0.07, 0.38], "600 K": [-0.22, -0.1, 0.05, 0.38], "900 K": [-0.37, -0.19, 0.01, 0.37]}, "conductivity_mass_in_electron_masses": {"300 K": [0.87, 0.87, 0.86, 1.0], "600 K": [0.87, 0.87, 0.87, 1.0], "900 K": [0.89, 0.89, 0.9, 1.1]}, "seebeck_mass_in_electron_masses": {"300 K": [0.98, 0.97, 0.95, 0.69], "600 K": [0.94, 0.93, 0.92, 0.7], "900 K": [0.89, 0.89, 0.87, 0.7]}, "highest_power_factor_over_relaxation_time_1e10_W_per_m_K2_s": {"300 K": 4.6, "600 K": 12, "900 K": 18}, "doping_at_that_power_factor_per_cm3": {"300 K": 8e+19, "600 K": 2e+20, "900 K": 2e+20}, "seebeck_coefficient_at_that_power_factor_microvolt_per_K": {"300 K": -131, "600 K": -148, "900 K": -160}, "gap_of_these_bands_eV": 1.09}, "structure": {"cell": {"a": 4.027, "b": 17.58, "c": 11.782}, "sites": [["La", "4a", 0, 0.1093, 0], ["La", "4a", 0, 0.1255, 0.38], ["Zn", "4a", 0, 0.4478, 0.2332], ["Sn", "4a", 0, 0.2056, 0.6729], ["S", "4a", 0, 0.0409, 0.6325], ["S", "4a", 0, 0.2869, 0.004], ["S", "4a", 0, 0.3255, 0.3396], ["S", "4a", 0, 0.3623, 0.6848], ["S", "4a", 0, 0.4937, 0.9102]], "relaxed_in": "r²SCAN", "starting_structure": "a calculated one from the Alexandria database"}, "ground_state": {"method": "r²SCAN", "program": "dft", "energy_above_hull_meV_per_atom": 83, "magnetic_order": "none"}, "notes_on_the_results": {"notes": ["The bands are r²SCAN's, corrected by a fit to HSE06's own levels at 36 k-points. Near the edges the fit misses a point that is left out of it by about 2 meV, on average.", "The bands have a gap of 1.09 eV, against a gap of 0.80 eV in r²SCAN with spin–orbit coupling. HSE06 places f bands only roughly, so these results would be unreliable if the narrow f bands of La lay near a band edge, which this calculation doesn't tell.", "Within 0.3 eV of their bottom, the conduction bands have minima at the zone-boundary point k = (0, 1, 0) (one valley) and at the zone-boundary point k = (0, 1, 0.5) (one valley, in one spin–orbit branch, 0.26 eV higher). Here k is in the reciprocal axes of the conventional cell. Valleys with a barrier of under 15 meV between them count as one. Where the coupling parts the spins, a valley that is named for a point may lie beside it. Where two bands cross, the interpolation can make the crossing look like a valley.", "The sums count the calculated bands' states within 1.2 eV of the band edges, with BoltzTraP2's limit on the Fermi function's argument (fd._FD_XMAX) set to 60. For the second set, our script finds the mean squared velocity at each energy in bins of 0.005 meV, on up to eight randomly shifted k-meshes.", "BoltzTraP2 interpolated the bands from 333 k-points that symmetry leaves distinct, and misses further points near the edges by about 1 meV. The crystal's lattice planes lie up to 11.8 Å apart, so each k-point near a band edge was put on a line of 12 across the zone, at right angles to those planes. As a check, the sums were repeated with lines of half as many, and with a Fourier series that is smoother from one line to the next, each time with other random shifts. That changes the given tables of Seebeck coefficients and conductivities by 5% or less, with a coefficient's size taken as at least 86 μV/K and at most 500. Any that it changes by over 5%, or doesn't give, is null, as is an axis's coefficient wherever its conductivity is. So is any mass or power factor that rests on one, or itself changes by over 10%, or whose best doping isn't settled.", "The undoped crystal's own electrons and holes change the coefficient by 10 μV/K or more up to 10¹⁸ per cm³ at 900 K, and the second set's often at heavier doping and lower temperature too. Those values hang on the gap, and on giving electrons and holes the same relaxation time.", "The undoped values hang on the gap, and the coefficient above all on the assumption that electrons and holes have the same relaxation time. At 600 K they hold only for a perfect crystal, since a real one's defects can outnumber so few carriers. At 300 K so few carriers cross the gap that they aren't given.", "The remaining notes are on the crystal's structure and ground state.", "At its size, the gap in r²SCAN is typically 20 to 40% too narrow, by our tests, and can be under half the real one."]}, "run_times": {"this_property": ["r²SCAN+SOC single point with band energies, 6 runs (18 atoms, 81 k-points): from 33 s (bands at 6 k-points) to 3.5 min (bands at 74 k-points) on 16 vCPUs (Intel Xeon), summing to 8.8 min.", "Gaussian-process model of a hybrid's correction to the bands, 3 runs: 1 to 2 s each on 4 vCPUs (Intel Xeon), summing to 4 s.", "HSE06+SOC single point with band energies, 2 runs (18 atoms, 10 k-points, light settings): 5.2 min (bands at 12 k-points) and 5.8 min (bands at 18 k-points) on 32 vCPUs (Intel Xeon).", "r²SCAN+SOC single point with band energies, 3 runs (18 atoms, 81 k-points, bands at 68 k-points): 1.9 to 5.8 min each on 16 vCPUs (Intel Xeon), summing to 14 min.", "BoltzTraP2, band interpolation and Boltzmann transport, 3 runs (18 atoms, 14 bands): from 10 s to 10 s (both of those: 333 irreducible k-points) on 4 vCPUs (AMD EPYC), summing to 30 s.", "BoltzTraP2, band interpolation and search for valleys (18 atoms, 14 bands, 135 irreducible k-points): 4 s on 4 vCPUs (AMD EPYC).", "Together these used 12 vCPU-hours."]}}